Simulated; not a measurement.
{"material": "amorphous SiO₂/largely crystalline HfO₂ with an oxide layer of 50% In and 50% Sr", "family": "dipole layers between amorphous silica and largely crystalline hafnia", "design": {"dopant": "Sr", "codopant": "In", "share": 50}, "added_cations_1e14_per_cm2": {"In": 3.63, "Sr": 3.63}, "method": "Learned potentials made this structure. NEP89 quenched the two films, and PET-MAD relaxed them, and then, with every mass set to 25 u, melted the middle of the stack at 5000 K, held it at 3200 K for 4.5 ps, cooled it to 1400 K in 9 ps and then to 100 K, and relaxed it. r²SCAN at 500 eV (PAW, Γ point, dipole correction) then relaxed it for up to 12 steps, towards 0.12 eV/Å. Atoms tagged 0 stayed where the potentials put them, and those tagged 2 moved as one body. The undoped stacks' and crystalline oxides' values were calculated beforehand in the DFT code, with the same PAW files. A threshold shift is the vacuum step of a blank, which is the same stack with a layer of HfO₂, less this stack's.", "check_against_measurements": "This method missed its check: for six elements, differences between mean shifts were 0.32 V off, where 0.25 was allowed and predicting no change gives 0.44. That supports a large change's direction, and not its size. The other quantities are unchecked. No measured shift was compared for In. Measured with Sr alone, in other stacks: the most negative of five caps of unknown dose (Kirsch et al., Applied Physics Letters, 2008), whose shifts were 0.25 to 0.6 V in size (Sivasubramani et al., VLSI Symposium 2007).", "limits": "There is no silicon channel, gate metal or fixed charge, and the layer was put at the interface by hand. The potentials have no explicit long-range electrostatics. PET-MAD's energies favour large dipoles more than r²SCAN's do, so it probably exaggerates differences between layers. The slab's free faces can set its gap. The melt's height is fixed by an assumed volume for each oxide, which the added thickness mostly repeats.", "note": "This is one small glass. Its step scatters from glass to glass by 0.6 to 1.2 V, depending on the layer, so only the mean of many is a prediction. A state's shares are as the DFT code divides it among the atoms, and another division would give other shares.", "zero_of_the_shifts": "The blank only adds HfO₂ to HfO₂, which should shift nothing, yet its vacuum step lies 0.26 ± 0.05 V from that of the stack with no layer, for an unknown cause. So the zero of these shifts is unsure by about that much, and those from the blank were mostly more negative than the measured ones.", "threshold_shift_of_all_cells_V": {"mean": -0.814, "standard_error": 0.07, "cells": 127, "mean_from_the_stack_with_no_layer": -0.549}, "r2SCAN": {"vacuum_step_hafnia_less_silica_eV": -0.303, "slab_gap_eV": 3.283, "highest_filled_state_shares": {"O": 0.96, "Si": 0.0, "Hf": 0.04, "In": 0.0, "Sr": 0.0}, "lowest_empty_state_shares": {"O": 0.55, "Si": 0.02, "Hf": 0.12, "In": 0.27, "Sr": 0.04}, "threshold_shift_V": -0.665, "largest_force_left_eV_per_angstrom": 0.109, "dopants": {"In": {"effective_coordination_number": 4.58, "oxygen_bond_angstrom": 2.109, "share_of_its_oxygens_on_Si": 0.33, "share_of_its_oxygens_on_Hf": 0.78}, "Sr": {"effective_coordination_number": 4.74, "oxygen_bond_angstrom": 2.556, "share_of_its_oxygens_on_Si": 0.35, "share_of_its_oxygens_on_Hf": 0.7}}, "Si_O_Si_bridges": 42, "oxygens_on_one_Si": 13, "O_O_bonds": 0}, "structure_from_the_learned_potentials": {"cell_angstrom": [10.5, 10.5, 29.0], "elements": "O O O Si O O Si O O Si Si Si O O Si Si O Si O Si O Si Si Si O O Si O Si O O O Si Si O O Si O O Si O O Si O O O O O O O O O O Si O Si Si O O Si O O O O O O O O Si O O O O Hf Hf O O O O O O O O Hf Hf O O Hf O O O Hf O O O O Hf Hf O O O O Hf O Hf O O O Hf O Hf Hf O O O O O Hf Hf Hf O O O Hf Hf O O Hf O Hf O O O Hf O Hf O O O O Hf O Hf O O O O O In Sr Sr O O O In O In O Sr O Sr In", "tags": "011011110011110001000010000011011101011110111101000011001110011110001010212112212221211212111111112222111222212212111221122122111222221121122211111111111111111111", "positions_angstrom": [[9.99, 1.163, 5.302], [6.986, 1.367, 10.839], [2.735, 5.834, 14.852], [6.334, 0.602, 7.092], [10.126, 8.228, 9.27], [0.216, 6.515, 15.103], [0.197, 2.176, 15.628], [0.519, 9.426, 11.311], [8.33, 4.993, 7.794], [7.31, 4.896, 9.058], [0.055, 1.72, 9.17], [4.302, 8.476, 9.816], [8.352, 9.657, 10.72], [0.285, 2.856, 10.287], [10.016, 8.405, 7.682], [2.273, 7.023, 6.912], [2.165, 5.665, 6.014], [8.389, 7.616, 13.116], [5.89, 4.426, 8.378], [10.462, 2.546, 6.091], [2.137, 4.033, 8.083], [7.879, 7.685, 5.868], [6.176, 2.538, 11.705], [8.198, 4.75, 6.177], [9.816, 9.944, 7.181], [5.176, 10.099, 6.54], [4.969, 8.501, 6.762], [7.59, 0.715, 6.073], [4.266, 0.158, 11.853], [6.537, 5.976, 10.034], [8.616, 7.689, 7.306], [4.905, 1.606, 12.183], [10.131, 4.31, 10.63], [9.674, 8.682, 10.732], [2.608, 6.528, 8.437], [8.585, 4.364, 10.079], [9.007, 10.452, 5.856], [3.552, 4.887, 10.264], [5.745, 3.82, 10.898], [7.761, 0.413, 9.814], [2.691, 0.374, 11.509], [3.49, 7.952, 6.317], [5.063, 5.522, 10.811], [9.315, 7.455, 11.726], [9.084, 1.177, 9.422], [4.351, 9.809, 13.223], [8.546, 9.016, 5.105], [10.139, 4.578, 12.233], [6.987, 0.029, 8.457], [0.841, 7.789, 6.961], [8.214, 6.169, 5.334], [1.482, 3.083, 5.73], [4.419, 7.155, 10.678], [4.005, 9.173, 14.65], [6.249, 7.796, 6.024], [5.566, 3.624, 6.979], [2.318, 5.157, 9.267], [6.667, 3.748, 18.567], [1.162, 0.562, 9.347], [2.477, 4.132, 6.498], [10.492, 2.224, 7.674], [6.889, 8.148, 12.989], [4.938, 9.793, 10.635], [2.707, 8.957, 9.71], [7.196, 2.767, 12.953], [5.664, 2.043, 7.292], [4.088, 3.887, 6.351], [4.992, 8.235, 8.35], [1.786, 10.065, 10.446], [6.736, 4.058, 5.931], [0.871, 5.317, 10.093], [9.41, 3.754, 5.747], [3.488, 0.371, 21.881], [6.348, 0.358, 19.771], [2.076, 5.628, 22.366], [8.017, 6.112, 13.706], [0.36, 3.489, 16.603], [8.697, 2.129, 23.846], [8.699, 9.125, 23.847], [1.609, 5.474, 20.126], [0.961, 0.378, 22.081], [6.212, 3.879, 22.081], [0.639, 9.129, 23.893], [4.523, 7.413, 19.407], [9.993, 0.377, 23.473], [2.308, 2.221, 20.269], [10.294, 0.7, 16.329], [2.077, 9.127, 22.367], [3.049, 7.516, 18.023], [8.698, 5.629, 23.848], [9.898, 8.303, 19.313], [0.923, 4.11, 18.682], [7.506, 1.96, 20.314], [2.235, 0.459, 18.016], [2.422, 8.819, 14.847], [6.996, 0.319, 17.953], [9.631, 5.71, 16.567], [1.963, 7.06, 16.124], [8.74, 7.372, 21.889], [3.447, 9.125, 23.839], [8.741, 0.373, 21.89], [0.638, 2.128, 23.894], [5.872, 6.513, 13.936], [1.99, 9.233, 20.25], [3.985, 3.624, 19.775], [6.213, 0.38, 22.081], [3.487, 3.875, 21.883], [0.959, 3.878, 22.078], [4.74, 7.378, 23.468], [10.077, 2.809, 19.395], [7.328, 9.129, 22.374], [2.075, 2.129, 22.366], [7.623, 5.695, 20.311], [5.886, 2.128, 23.895], [8.415, 4.38, 15.711], [4.789, 1.72, 19.567], [1.004, 5.935, 17.531], [4.74, 0.377, 23.467], [9.993, 3.877, 23.472], [1.781, 10.412, 16.245], [4.722, 9.56, 19.676], [0.962, 7.377, 22.08], [6.214, 7.379, 22.083], [8.298, 3.832, 19.722], [4.74, 3.877, 23.467], [5.887, 5.627, 23.895], [2.899, 3.756, 18.131], [6.039, 0.504, 16.29], [7.542, 10.301, 15.303], [7.327, 2.129, 22.373], [3.445, 2.126, 23.837], [3.447, 5.629, 23.838], [0.64, 5.626, 23.893], [9.992, 7.377, 23.472], [1.757, 1.721, 15.239], [8.091, 7.398, 19.31], [3.489, 7.373, 21.882], [7.468, 9.189, 20.241], [9.403, 5.126, 18.537], [8.738, 3.876, 21.89], [7.328, 5.628, 22.375], [5.887, 9.13, 23.894], [3.148, 0.372, 19.751], [4.9, 7.916, 14.983], [6.216, 7.452, 18.543], [9.761, 2.34, 14.312], [4.144, 10.309, 15.841], [4.565, 5.494, 19.855], [8.678, 4.05, 13.644], [8.392, 0.509, 13.198], [1.329, 6.304, 12.889], [5.552, 5.159, 15.324], [9.304, 8.667, 13.957], [5.018, 5.627, 12.464], [9.177, 9.086, 16.021], [0.671, 8.773, 16.674], [6.599, 4.06, 16.623], [8.561, 7.354, 17.091], [3.407, 3.65, 15.64], [5.64, 2.339, 15.962], [10.025, 0.286, 19.786], [1.217, 7.409, 19.33]]}, "structure_after_r2SCAN": {"cell_angstrom": [10.5, 10.5, 29.0], "elements": "O O O Si O O Si O O Si Si Si O O Si Si O Si O Si O Si Si Si O O Si O Si O O O Si Si O O Si O O Si O O Si O O O O O O O O O O Si O Si Si O O Si O O O O O O O O Si O O O O Hf Hf O O O O O O O O Hf Hf O O Hf O O O Hf O O O O Hf Hf O O O O Hf O Hf O O O Hf O Hf Hf O O O O O Hf Hf Hf O O O Hf Hf O O Hf O Hf O O O Hf O Hf O O O O Hf O Hf O O O O O In Sr Sr O O O In O In O Sr O Sr In", "tags": "011011110011110001000010000011011101011110111101000011001110011110001010212112212221211212111111112222111222212212111221122122111222221121122211111111111111111111", "positions_angstrom": [[9.99, 1.163, 5.302], [7.024, 1.383, 10.768], [2.764, 5.649, 14.871], [6.334, 0.602, 7.092], [10.142, 8.221, 9.261], [0.223, 6.326, 15.074], [0.231, 2.004, 15.544], [0.487, 9.479, 11.274], [8.33, 4.993, 7.794], [7.31, 4.896, 9.058], [0.094, 1.684, 9.158], [4.3, 8.444, 9.818], [8.312, 9.59, 10.715], [0.281, 2.834, 10.262], [10.016, 8.405, 7.682], [2.273, 7.023, 6.912], [2.165, 5.665, 6.014], [8.431, 7.512, 13.071], [5.89, 4.426, 8.378], [10.462, 2.546, 6.091], [2.137, 4.033, 8.083], [7.879, 7.685, 5.868], [6.197, 2.486, 11.693], [8.198, 4.75, 6.177], [9.816, 9.944, 7.181], [5.176, 10.099, 6.54], [4.969, 8.501, 6.762], [7.59, 0.715, 6.073], [4.286, 0.084, 11.852], [6.54, 5.934, 10.068], [8.616, 7.689, 7.306], [4.977, 1.498, 12.205], [10.137, 4.291, 10.604], [9.673, 8.664, 10.721], [2.608, 6.528, 8.437], [8.586, 4.342, 10.065], [9.007, 10.452, 5.856], [3.537, 4.867, 10.26], [5.7, 3.77, 10.92], [7.788, 0.371, 9.807], [2.713, 0.347, 11.521], [3.49, 7.952, 6.317], [5.052, 5.48, 10.823], [9.349, 7.397, 11.669], [9.171, 1.037, 9.433], [4.346, 9.656, 13.166], [8.546, 9.016, 5.105], [10.175, 4.529, 12.203], [6.987, 0.029, 8.457], [0.841, 7.789, 6.961], [8.214, 6.169, 5.334], [1.482, 3.083, 5.73], [4.422, 7.115, 10.659], [4.008, 8.992, 14.584], [6.249, 7.796, 6.024], [5.566, 3.624, 6.979], [2.313, 5.156, 9.261], [6.619, 3.474, 18.485], [1.261, 0.582, 9.314], [2.477, 4.132, 6.498], [10.492, 2.224, 7.674], [6.926, 8.032, 12.952], [4.951, 9.759, 10.608], [2.7, 8.92, 9.739], [7.232, 2.704, 12.922], [5.664, 2.043, 7.292], [4.088, 3.887, 6.351], [4.992, 8.235, 8.35], [1.8, 10.065, 10.444], [6.736, 4.058, 5.931], [0.859, 5.304, 10.058], [9.41, 3.754, 5.747], [3.416, 0.099, 21.812], [6.292, 0.096, 19.707], [2.004, 5.356, 22.296], [8.077, 6.005, 13.665], [0.358, 3.288, 16.548], [8.625, 1.857, 23.776], [8.627, 8.853, 23.777], [1.548, 5.211, 20.072], [0.889, 0.106, 22.011], [6.14, 3.608, 22.012], [0.567, 8.857, 23.823], [4.497, 7.144, 19.381], [9.92, 0.106, 23.403], [2.235, 1.948, 20.19], [10.314, 0.516, 16.197], [2.005, 8.856, 22.297], [3.04, 7.263, 17.985], [8.626, 5.358, 23.778], [9.85, 8.055, 19.248], [0.875, 3.864, 18.608], [7.457, 1.694, 20.241], [2.286, 0.224, 17.898], [2.44, 8.581, 14.746], [6.924, 0.052, 17.882], [9.603, 5.548, 16.527], [1.962, 6.864, 16.135], [8.668, 7.1, 21.819], [3.375, 8.854, 23.77], [8.668, 0.102, 21.82], [0.566, 1.857, 23.824], [5.937, 6.386, 13.931], [1.913, 8.995, 20.172], [3.93, 3.358, 19.722], [6.141, 0.108, 22.011], [3.415, 3.603, 21.813], [0.887, 3.606, 22.008], [4.668, 7.106, 23.398], [10.015, 2.563, 19.294], [7.256, 8.857, 22.304], [2.003, 1.857, 22.296], [7.562, 5.422, 20.246], [5.814, 1.856, 23.825], [8.423, 4.194, 15.662], [4.739, 1.457, 19.52], [0.967, 5.732, 17.496], [4.668, 0.105, 23.397], [9.92, 3.606, 23.402], [1.811, 10.224, 16.131], [4.673, 9.291, 19.634], [0.89, 7.105, 22.01], [6.141, 7.108, 22.013], [8.238, 3.572, 19.648], [4.668, 3.606, 23.397], [5.815, 5.356, 23.825], [2.855, 3.512, 18.076], [6.027, 0.28, 16.202], [7.571, 10.147, 15.242], [7.255, 1.857, 22.303], [3.373, 1.854, 23.767], [3.375, 5.357, 23.768], [0.568, 5.355, 23.823], [9.92, 7.105, 23.402], [1.79, 1.562, 15.166], [8.05, 7.134, 19.272], [3.417, 7.102, 21.812], [7.413, 8.924, 20.174], [9.341, 4.91, 18.469], [8.665, 3.604, 21.82], [7.256, 5.357, 22.305], [5.815, 8.858, 23.824], [3.1, 0.108, 19.676], [4.979, 7.803, 14.953], [6.181, 7.167, 18.499], [9.826, 2.22, 14.215], [4.101, 10.143, 15.759], [4.515, 5.224, 19.805], [8.742, 3.949, 13.608], [8.433, 0.409, 13.189], [1.412, 6.176, 12.925], [5.6, 4.997, 15.272], [9.358, 8.542, 13.918], [4.979, 5.592, 12.469], [9.2, 8.922, 15.983], [0.7, 8.601, 16.615], [6.611, 3.834, 16.548], [8.529, 7.186, 17.011], [3.433, 3.458, 15.614], [5.654, 2.117, 15.871], [9.958, 0.044, 19.732], [1.174, 7.159, 19.304]]}, "run_times": ["melt and quench of 2 cells with the learned potential PET-MAD, 64 runs (162 atoms): 3,182 to 5,678 s each on 4 vCPUs (AMD EPYC, Intel Xeon).", "r²SCAN relaxation, 128 runs (162 atoms): 132 to 921 s each on 16 vCPUs (AMD EPYC, Intel Xeon).", "HSE06 single point, 4 runs (162 atoms): 503 to 770 s each on 16 vCPUs (AMD EPYC)."]}